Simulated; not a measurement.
{"formula": "ScZrRhZn", "space_group": "P4mm", "property": "Bader charges", "method": {"name": "r²SCAN, with Bader's analysis of the density", "program": "our DFT code", "known_error": "In our tests on over 100 crystals, our DFT code's and VASP's mean charges of an element differed by 0.01 e in the median, and by about 0.3 e at most, in perchlorates, where our DFT code's match a calculation with all the electrons."}, "notes": ["A Bader charge is not an oxidation state: in a salt it's usually smaller, and in an alloy it also counts how the atoms share the space.", "Our own script averages the atoms' charges, and gives any maximum of the density on a bond between two like atoms of a non-metal or metalloid to those atoms.", "Electrons between the atoms, as in an electride, count as an atom's unless the density has a maximum there."], "values": {"mean_charges_e": {"Sc": 1.52, "Zr": 1.38, "Rh": -1.75, "Zn": -1.15}, "mean_basin_volumes_Å3": {"Sc": 11.1, "Zr": 14.9, "Rh": 23.9, "Zn": 21.0}}, "structure": {"cell": {"a": 3.259, "c": 6.684}, "sites": [["Sc", "1a", 0, 0, 0], ["Zr", "1a", 0, 0, 0.487], ["Rh", "1b", 0.5, 0.5, 0.2423], ["Zn", "1b", 0.5, 0.5, 0.7458]], "relaxed_in": "r²SCAN", "starting_structure": "a calculated one from the Alexandria database"}, "ground_state": {"method": "r²SCAN", "program": "our DFT code", "energy_above_hull_meV_per_atom": 60, "magnetic_order": "none"}, "run_times": {"this_property": ["Our DFT code, r²SCAN single point with Bader charges (4 atoms, 2,800 k-points): 28 s on 4 vCPUs (AMD EPYC)."]}}